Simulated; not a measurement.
{"formula": "NdIr2", "space_group": "Fd-3m", "property": "an error bar on a formation energy", "method": {"name": "BEEF-vdW's ensemble, starting from the crystal as relaxed in r²SCAN", "program": "VASP 6.6.1", "settings": {"compare": "elements"}, "run_in": "BEEF-vdW", "as_run": ["Energies in BEEF-vdW, by VASP. Each spread is one standard deviation over its ensemble of functionals, with the structures and densities held.", "The crystal was relaxed again in BEEF-vdW, without spin, as its ground state had no moments, and its volume grew by 2.7%."], "by_quantity": ["formation energy: BEEF-vdW, with its ensemble's spread"], "in_general": "The crystal, its elements and competing phases are relaxed in BEEF-vdW, a trained functional with an ensemble of variants (Wellendorff et al., 2012). Of our 124 nonmagnetic compounds, 65% had a measured enthalpy within one spread. BEEF-vdW's formation enthalpies were 0.18 eV per atom too shallow for insulators, 0.12 for carbides, nitrides and borides, and about right for intermetallics. The spread misses errors that all variants share, as in NiO. VASP gives the energies, their parts, forces and stresses, and ASE makes the ensemble's members from the parts. Our own scripts step the structures to their minima, take differences between phases, and work out the members' spread and shares.", "caveats": ["Our PAW files hold the 4f electrons of Nd in the core, as those of a trivalent ion, so its 4f moments and levels are left out unless a method treats that shell by name."]}, "notes": ["Energies in BEEF-vdW, by VASP. Each spread is one standard deviation over its ensemble of functionals, with the structures and densities held.", "It wasn't set against any competing phase."], "structure": {"origin_choice": 2, "cell": {"a": 7.648}, "sites": [["Nd", "8a", 0.125, 0.125, 0.125], ["Ir", "16d", 0.5, 0.5, 0.5]], "relaxed_in": "r²SCAN", "starting_structure": "a measured one from the Crystallography Open Database"}, "values": {"formation_energy_in_BEEF-vdW_in_eV_per_atom": -0.715, "spread_of_the_formation_energy_over_BEEF-vdW's_ensemble_in_eV_per_atom": 0.117}, "notes_on_the_results": {"notes": ["The crystal was relaxed again in BEEF-vdW, without spin, as its ground state had no moments, and its volume grew by 2.7%.", "Formation energy: −0.715 eV per atom, with a spread of 0.117, from double hcp Nd (space group P6_3/mmc) and fcc Ir (space group Fm-3m)."], "on_the_method": {"uncertainty_of_the_calculation": {"formation energy": "0.12 eV per atom"}}}, "run_times": {"this_calculation": ["VASP, BEEF-vdW single point, 2 runs (6 atoms): 28 s (4×4×4 k-mesh, light settings) and 43 s (432 k-points) on 16 vCPUs (AMD EPYC).", "The learned potential PET-OMat, finite-difference Hessian to precondition DFT's relaxation (6 atoms): 10 s on 4 vCPUs (AMD EPYC).", "VASP, BEEF-vdW relaxation (6 atoms, 6×6×6 k-mesh, 3 steps): 86 s on 16 vCPUs (AMD EPYC).", "VASP, BEEF-vdW single point with its error ensemble, 3 runs: from 21 s (1 atom, 19×19×19 k-mesh) to 77 s (4 atoms, 980 k-points) on 16 vCPUs (AMD EPYC), summing to 2.4 min.", "Together these used 80 vCPU-minutes."]}}